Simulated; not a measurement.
{"molecule": "SiFClBr2", "what": "The cross section and rate for the ionisation of dibromochlorofluorosilane by electrons, with its polarisability, in the gas", "formula": "Br2ClFSi", "about": "Each species is calculated as one molecule in vacuum, in its lowest form found. Molecules are chosen to fill series, and some have never been made.", "series": ["The ions of SiClBr2X, in the gas", "The ions of SiFBr2X, in the gas", "The ions of SiFClX2, in the gas", "The ions of SiFClBrₙ, in the gas"], "method": {"structure": "The lowest form found of the neutral, a singlet, from starts that the learned potential OrbMol-v2 proposed. It was relaxed in ωB97X-D3(BJ), in PySCF.", "cross_section": "The binary-encounter-Bethe (BEB) model of Kim and Rudd (Phys. Rev. A 50, 3954), a formula with no fitted constant, on the binding and kinetic energies of Hartree–Fock orbitals from PySCF 2.15.1. Those are in def2-TZVP. The level with the largest share (94%) of the orbital that ωB97X-D3(BJ)'s ion lacks is moved to ωB97M-V's vertical ionisation energy, as is any that lies above that, and the others keep Hartree–Fock's energies, which are often too deep. The rates depend strongly on those levels, so they're rougher than the peak. It's the total over all the ions that a collision gives, but leaves out excitation followed by autoionisation. Orbitals of like energies are listed together. Atoms beyond Ne have that basis uncontracted, and SBKJC core potentials, after Huo and Kim (Chem. Phys. Lett. 319, 576). Ionisation from those cores is left out.", "on_G₀W₀'s_levels": "The same sum, on ωB97X-D3(BJ)'s orbitals in that basis, with their binding energies from PySCF's G₀W₀ (density-fitted, by analytic continuation), and with no level moved. Each estimates a band of the photoelectron spectrum, without spin–orbit coupling, though beyond about 20 eV a real band often breaks up into satellites. Levels that DFT puts deeper than 40 eV only keep DFT's energies, and are marked so. A level's make-up is Löwdin's, in the free atoms' orbitals.", "dipole_and_polarisability": "ωB97M-V without its VV10 term, in PySCF, with all electrons in x2c-TZVPPall and diffuse functions. The polarisability is the electronic part alone, from the dipole in small static fields."}, "checks_against_measurements": ["On 13 measured peak cross sections of main-group molecules (etchants, CO2 and halides of Si, Ga, Ge and Sn), BEB on Hartree–Fock's levels is off by a mean of 1.54 Å² (20.6%), and it misses the limits that were set beforehand (20% in values, 50% in their differences, and 85% of those with the right sign). Its mean signed error is -9.8%, and its largest is 3.71 Å². Its differences between related molecules are 38% off, and 10 of the 11 that are clearly not zero have the right sign. On those 13, BEB on G₀W₀'s levels is off by 22.7%, and misses the limits too. On 7 more (alcohols, oxides of nitrogen and C2H2), which are too few to judge, the two are off by 12.5% and 20.6%, or 16.1% and 19.5% with a rough value for SiMe4.", "The rates, and the cross sections away from the peak, aren't checked.", "On 240 measured photoelectron bands up to 20 eV, of 50 small closed-shell molecules with no metal (matched in order), G₀W₀ is off by a mean of 0.24 eV (1.6%) and at most 1.0 eV, which passes the limit of 3% that was set beforehand. On 58 measured first bands of closed shells, many with heavy atoms, G₀W₀ is off by a mean of 0.15 eV (1.3%) and at most 0.5 eV, which passes the limit of 3% that was set beforehand. Radicals' aren't checked.", "On 16 measured polarisabilities (of hydrides, halides, three metallocenes and OsO4), ωB97M-V is off by a mean of 0.31 Å³ (3.6%), which passes the limit of 6% that was set beforehand, as do its trends. Its mean signed error is -2.2%, and its largest is 0.93 Å³. Its differences between related molecules are 11% off, and 23 of the 23 that are clearly not zero have the right sign."], "vertical_ionisation_energy_eV": {"ωB97M-V": 11.14, "PBE0-D3(BJ)": 10.81, "r²SCAN-D4": 10.62, "B2GP-PLYP-D3(BJ)": 11.07, "CCSD(T)": 11.24}, "Hartree–Fock_orbitals_[binding_eV,kinetic_eV,electrons]": [[11.8, 19.6, 2, "moved to the ionisation energy"], [12.1, 19.7, 2], [12.4, 19.9, 2], [12.8, 18.3, 2], [13.3, 22.8, 2], [13.9, 23.4, 2], [14.9, 22.4, 2], [15.2, 25.2, 2], [17.7, 29.5, 2], [19.2, 76.3, 4], [21.5, 64.9, 2], [29.1, 13.4, 4], [31.1, 13.8, 2], [44.3, 102.1, 2], [716.3, 1013.4, 2]], "BEB_cross_section_Å²": {"12 eV": 0.112, "15 eV": 1.5, "20 eV": 4.65, "30 eV": 8.98, "50 eV": 12.5, "70 eV": 13.2, "100 eV": 12.7, "200 eV": 9.96, "500 eV": 5.79, "1000 eV": 3.5}, "its_peak": {"eV": 72, "Å²": 13.2}, "BEB_rate_coefficient_for_Maxwellian_electrons_m³_per_s": {"kT = 2 eV": {"value": 2e-16, "with_the_methods'_highest_and_lowest_ionisation_energies": [2e-16, 2.3e-16]}, "kT = 3 eV": {"value": 2.1e-15, "with_the_methods'_highest_and_lowest_ionisation_energies": [2e-15, 2.2e-15]}, "kT = 5 eV": {"value": 1.6e-14, "with_the_methods'_highest_and_lowest_ionisation_energies": [1.6e-14, 1.6e-14]}, "kT = 10 eV": {"value": 8.8e-14, "with_the_methods'_highest_and_lowest_ionisation_energies": [8.8e-14, 9.1e-14]}}, "on_G₀W₀'s_levels": {"G₀W₀_levels_[binding_eV,kinetic_eV,electrons,make-up]": [[11.3, 20.1, 2, "93% Br 4p"], [11.5, 20.7, 2, "91% Br 4p"], [11.8, 21.3, 2, "75% Br 4p, 21% Cl 3p"], [12.2, 18.9, 2, "91% Br 4p"], [12.7, 23.5, 2, "52% Cl 3p, 43% Br 4p"], [13.1, 24.5, 2, "73% Cl 3p"], [14.1, 29.1, 2, "43% Br 4p, 29% Cl 3p"], [14.3, 33.6, 2, "35% Cl 3p, 34% Br 4p"], [16.5, 46.5, 2, "42% F 2p, 24% Br 4p"], [16.9, 61.8, 2, "66% F 2p"], [16.9, 68.7, 2, "78% F 2p"], [19.3, 52.9, 2, "53% F 2p"], [25.0, 13.8, 4, "75% Br 4s"], [26.5, 13.7, 2, "62% Cl 3s"], [38.1, 102.1, 2, "85% F 2s"], [674.5, 1012.8, 2, "100% F 1s", "DFT's"]], "BEB_cross_section_Å²": {"12 eV": 0.158, "15 eV": 1.96, "20 eV": 5.41, "30 eV": 10.1, "50 eV": 13.9, "70 eV": 14.5, "100 eV": 14.0, "200 eV": 10.9, "500 eV": 6.31, "1000 eV": 3.8}, "its_peak": {"eV": 70, "Å²": 14.5}, "BEB_rate_coefficient_for_Maxwellian_electrons_m³_per_s": {"kT = 2 eV": 2.5e-16, "kT = 3 eV": 2.5e-15, "kT = 5 eV": 1.8e-14, "kT = 10 eV": 1e-13}, "agreement": "Its first level, at 11.28 eV, is within 1% of ωB97M-V's vertical ionisation energy without its spin–orbit shift. Its peak is 10% above that on Hartree–Fock's levels, and its rate at kT = 3 eV is 21% above theirs."}, "in_ωB97M-V": {"dipole_moment_D": 0.66, "mean_polarisability_Å³": 11.6}, "atoms_in_ωB97X-D3(BJ)_Å": "Si 0.000 0.000 0.000; F -0.145 1.162 -1.063; Cl -1.125 0.470 1.604; Br 2.093 -0.160 0.561; Br -0.699 -1.849 -0.902", "run_times": ["ωB97X-D3(BJ) relaxations of a neutral species, with its vibrations, and its single points in four functionals and with spin–orbit coupling, and its ions at that structure, its Hartree–Fock orbitals and its dipole in small fields, in PySCF (5 atoms): 518 s on 4 vCPUs (AMD EPYC).", "ωB97X-D3(BJ) single points of a neutral and its cation, with the neutral's Hartree–Fock orbitals and G0W0 levels, in PySCF (5 atoms): 59 s on 4 vCPUs (AMD EPYC)."]}